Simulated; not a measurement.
{"series": "Sharp joins with Ni2Al3(11-20)", "what_changes": "the other conductor, and with it the match of the lattices", "about": "These values are gathered from the members' own records, and the series may have further members that aren't given here. A pair of members is compared in the methods that have both. The methods disagree on it if two put it in opposite orders, each by more than any stated margin, and it's otherwise too close to tell if one is within that margin. Signs are counted likewise. A percentage is null where the mean size is within the margin. Agreement between methods doesn't show that they're right.", "quantities": [{"quantity": "the specific resistance at 300 K, in fΩ m²", "methods_and_checks": [{"for": ["Cu(111)", "Ir(111)", "Mo(110)", "Ru(0001)", "W(110)"], "about": "Landauer transmission at zero bias between perfect leads, by plane-wave DFT, with every method on one structure. The value is 1/G − (1/G₁ + 1/G₂)/2, where G₁ and G₂ are the ballistic conductances of the two leads alone. This method missed its lab check. On sharp joins of 27 pairs of elemental metals, the main method differed from the resistances measured in cold, mostly sputtered multilayers by a factor of 1.8 on average, with 16 too high, and several off by over threefold. A magnet counted by a quarter of the sum of its two spins' resistances. Without the 4 pairs that mix most in those samples the mean factor was 1.6. Where two pairs' measurements differ by over 75%, it ordered them rightly 83% of the time. Through a layer of h-BN it was many orders of magnitude under the one measurement, whose transferred sheet may not have been in clean contact. We found no usable measurement for a conducting liner, a residue or a compound's join."}, {"for": ["Co(0001)"], "about": "Landauer transmission at zero bias between perfect leads, by plane-wave DFT, with every method on one structure. The value is 1/G − (1/G₁ + 1/G₂)/2, where G₁ and G₂ are the ballistic conductances of the two leads alone. In a magnet each spin's resistance is found alone, and the two are combined in parallel. This method missed its lab check. On sharp joins of 27 pairs of elemental metals, the main method differed from the resistances measured in cold, mostly sputtered multilayers by a factor of 1.8 on average, with 16 too high, and several off by over threefold. A magnet counted by a quarter of the sum of its two spins' resistances. Without the 4 pairs that mix most in those samples the mean factor was 1.6. Where two pairs' measurements differ by over 75%, it ordered them rightly 83% of the time. Through a layer of h-BN it was many orders of magnitude under the one measurement, whose transferred sheet may not have been in clean contact. We found no usable measurement for a conducting liner, a residue or a compound's join."}], "members": [{"member": "Cu(111)", "note": "12:2 cells of Cu:Ni2Al3, with their closest rows 0° apart and strains of up to 2.8%. Other forms, in r²SCAN: 0.745 (0.02 J/m² higher).", "r²SCAN": 0.755, "PBEsol": 0.704, "LAK": 0.793}, {"member": "Co(0001)"}, {"member": "Ir(111)", "note": "11:2 cells of Ir:Ni2Al3, with their closest rows 2° apart and strains of up to 2.6%.", "r²SCAN": 1.49, "PBEsol": 1.41, "LAK": 1.55, "PBEsol+SOC": 1.44}, {"member": "Mo(110)", "note": "9:2 cells of Mo:Ni2Al3, with their closest rows 12° apart and strains of up to 1.9%.", "r²SCAN": 2.16, "PBEsol": 2.05, "LAK": 2.28}, {"member": "Ru(0001)", "note": "11:2 cells of Ru:Ni2Al3, with their closest rows 2° apart and strains of up to 2.3%. Other forms, in r²SCAN: 2.52 (0.02 J/m² higher).", "r²SCAN": 2.49, "PBEsol": 2.38, "LAK": 2.54}, {"member": "W(110)", "note": "9:2 cells of W:Ni2Al3, with their closest rows 12° apart and strains of up to 1.6%. Other forms, in r²SCAN: 3.47 (0.01 J/m² higher).", "r²SCAN": 3.12, "PBEsol": 2.82, "LAK": 3.48, "PBEsol+SOC": 3.22}]}, {"quantity": "the work of adhesion (the least, where several interfaces were parted), in J/m²", "methods_and_checks": ["Plane-wave DFT, at 0 K, with the other methods as single points. Works of adhesion missed our lab check, on 12 similar pairs, nearly all with Cu. Clean cells at 0 K differed from the measurements, most of which were made hot, by 99% of their size on average (10 too high)."], "members": [{"member": "Cu(111)", "note": "12:2 cells of Cu:Ni2Al3, with their closest rows 0° apart and strains of up to 2.8%.", "r²SCAN": 2.99, "PBEsol": 3.12, "RPBE": 2.28}, {"member": "Co(0001)"}, {"member": "Ir(111)", "note": "11:2 cells of Ir:Ni2Al3, with their closest rows 2° apart and strains of up to 2.6%.", "r²SCAN": 4.29, "PBEsol": 4.41, "RPBE": 3.55}, {"member": "Mo(110)", "note": "9:2 cells of Mo:Ni2Al3, with their closest rows 12° apart and strains of up to 1.9%.", "r²SCAN": 3.69, "PBEsol": 3.87, "RPBE": 3.12}, {"member": "Ru(0001)", "note": "11:2 cells of Ru:Ni2Al3, with their closest rows 2° apart and strains of up to 2.3%.", "r²SCAN": 4.0, "PBEsol": 4.19, "RPBE": 3.33}, {"member": "W(110)", "note": "9:2 cells of W:Ni2Al3, with their closest rows 12° apart and strains of up to 1.6%.", "r²SCAN": 3.95, "PBEsol": 4.09, "RPBE": 3.35}]}]}